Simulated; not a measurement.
{"formula": "GaOF", "space_group": "P4_12_12", "property": "phonon spectrum", "method": {"name": "harmonic phonons by finite displacements in r²SCAN", "program": "The DFT code for the forces and phonopy 4.13 for the interpolation, with our own scripts for the force constants and sums", "known_error": "In our tests of r²SCAN on insulators without moments, the highest optical frequency at Γ, without any longitudinal shift, was typically 1.3% from the measured one (91 crystals) and the entropy at 298 K 1.2% (62), with nine in ten within about 6 and 4%, but one soft polar mode was 30% too low."}, "notes": ["The force constants are from frozen waves at 8 distinct wavevectors, on a superlattice that is at least 11 Å across.", "The LO–TO splitting is from Born charges and ε∞ found by perturbation theory with r²SCAN.", "The optical frequencies at Γ are without the shift of the longitudinal modes.", "The sums over the modes are given whether or not the crystal survives to each temperature, and leave out anharmonicity and thermal expansion.", "An instability between the calculated wavevectors could be missed, as could a weak one to a uniform strain.", "The Debye temperature is that of a Debye spectrum with the same mean frequency, and can lie far from the usual one, which rests on the sound waves.", "The dispersion's lines are in the reciprocal axes of the conventional cell, and run from Γ up to the wave that doubles the primitive cell. A point with * is interpolated, which is least sure for the lowest branches, and can make a real mode imaginary. At ζ = 0 the longitudinal modes have their shift for that direction.", "The remaining notes are on the crystal's structure and ground state.", "The gap in r²SCAN is typically 20 to 30% too narrow, by our tests."], "values": {"has_imaginary_modes": false, "highest_frequency_cm-1": 819, "optical_frequencies_at_gamma_cm-1": [83, 123, 175, 184, 184, 186, 186, 204, 240, 248, 252, 252, 269, 269, 315, 315, 326, 364, 364, 365, 367, 379, 381, 451, 451, 615, 622, 622, 641, 706, 757, 757, 785], "highest_longitudinal_frequency_at_gamma_cm-1": 819, "frequencies_at_zone_boundary_cm-1": {"R": [77, 77, 94, 94, 163, 163, 188, 188, 200, 200, 211, 211, 260, 260, 284, 284, 293, 293, 321, 321, 363, 363, 379, 379, 426, 426, 438, 438, 621, 621, 636, 636, 747, 747, 782, 782], "M": [86, 86, 94, 94, 151, 151, 174, 174, 192, 192, 228, 228, 241, 241, 270, 270, 279, 279, 312, 312, 366, 366, 371, 371, 383, 383, 476, 476, 593, 593, 631, 631, 766, 766, 776, 776], "X": [86, 86, 100, 100, 148, 148, 157, 157, 193, 193, 201, 201, 238, 238, 263, 263, 303, 303, 328, 328, 355, 355, 386, 386, 398, 398, 465, 465, 613, 613, 633, 633, 738, 738, 802, 802], "Z": [93, 93, 99, 99, 132, 132, 203, 203, 203, 203, 234, 234, 239, 239, 248, 248, 317, 317, 322, 322, 365, 365, 396, 396, 417, 417, 424, 424, 624, 624, 675, 675, 735, 735, 775, 775], "A": [122, 122, 122, 122, 172, 172, 172, 172, 205, 205, 205, 205, 250, 250, 250, 250, 303, 303, 303, 303, 376, 376, 376, 376, 439, 439, 439, 439, 612, 612, 612, 612, 769, 769, 769, 769]}, "dispersion_cm-1": {"(ζ, 0, 0)": {"ζ = 0": [0, 0, 0, 83, 123, 175, 184, 185, 186, 186, 204, 240, 248, 252, 261, 269, 309, 315, 326, 360, 364, 365, 366, 367, 379, 381, 451, 486, 615, 622, 638, 641, 706, 757, 785, 819], "ζ = 1/4*": [43, 55, 72, 106, 127, 158, 164, 180, 185, 201, 202, 223, 238, 246, 259, 268, 307, 309, 329, 339, 355, 361, 373, 379, 389, 399, 458, 475, 610, 627, 628, 638, 718, 752, 790, 814], "ζ = 1/2": [86, 86, 100, 100, 148, 148, 157, 157, 193, 193, 201, 201, 238, 238, 263, 263, 303, 303, 328, 328, 355, 355, 386, 386, 398, 398, 465, 465, 613, 613, 633, 633, 738, 738, 802, 802]}, "(ζ, ζ, 0)": {"ζ = 0": [0, 0, 0, 83, 123, 175, 184, 185, 186, 186, 204, 240, 248, 252, 261, 269, 309, 315, 326, 360, 364, 365, 366, 367, 379, 381, 451, 486, 615, 622, 638, 641, 706, 757, 785, 819], "ζ = 1/4": [49, 71, 100, 112, 141, 147, 156, 166, 189, 198, 205, 228, 238, 248, 252, 270, 302, 306, 316, 326, 351, 366, 377, 378, 384, 402, 463, 476, 602, 617, 628, 636, 730, 762, 784, 804], "ζ = 1/2": [86, 86, 94, 94, 151, 151, 174, 174, 192, 192, 228, 228, 241, 241, 270, 270, 279, 279, 312, 312, 366, 366, 371, 371, 383, 383, 476, 476, 593, 593, 631, 631, 766, 766, 776, 776]}, "(0, 0, ζ)": {"ζ = 0": [0, 0, 0, 83, 123, 175, 184, 184, 186, 186, 210, 240, 248, 252, 252, 269, 269, 315, 315, 349, 364, 364, 365, 379, 381, 446, 451, 451, 622, 622, 641, 706, 726, 757, 757, 785], "ζ = 1/4*": [48, 49, 92, 115, 146, 155, 156, 167, 194, 203, 222, 237, 238, 251, 256, 279, 291, 311, 334, 338, 352, 360, 370, 391, 396, 434, 440, 445, 616, 636, 645, 698, 728, 746, 766, 782], "ζ = 1/2": [93, 93, 99, 99, 132, 132, 203, 203, 203, 203, 234, 234, 239, 239, 248, 248, 317, 317, 322, 322, 365, 365, 396, 396, 417, 417, 424, 424, 624, 624, 675, 675, 735, 735, 775, 775]}}, "density_of_states": {"bin_width_cm-1": 50, "percent_of_modes": [1, 6, 8, 13, 11, 10, 8, 13, 6, 4, 0, 0, 10, 1, 3, 7, 1]}, "mean_frequency_cm-1": 358, "mean_frequency_by_element_cm-1": {"Ga": 247, "O": 518, "F": 308}, "debye_temperature_of_the_mean_frequency_K": 687, "widest_gap_cm-1": 107, "branch_groups": [{"branches": 28, "range_cm-1": [0, 486], "kinetic_energy_percent": {"F": 42, "Ga": 41, "O": 18}}, {"branches": 8, "range_cm-1": [593, 819], "kinetic_energy_percent": {"O": 87}}], "zero_point_energy_meV_per_atom": 66.6, "vibrational_free_energy_meV_per_atom": {"50 K": 66, "100 K": 65, "200 K": 56, "298 K": 40, "600 K": -47, "1000 K": -217}, "vibrational_entropy_J_per_K_mol_atoms": {"50 K": 1.2, "100 K": 4.6, "200 K": 12.6, "298 K": 19.5, "600 K": 34.4, "1000 K": 46.6}, "isochoric_heat_capacity_J_per_K_mol_atoms": {"50 K": 2.6, "100 K": 7.9, "200 K": 15.3, "298 K": 19.1, "600 K": 23.1, "1000 K": 24.2}, "isochoric_specific_heat_at_298_K_J_per_g_K": 0.547, "mean_on_site_force_constant_N_per_m": {"Ga": 341, "O": 302, "F": 125}, "rms_displacement_along_one_axis_at_298_K_Å": {"Ga": 0.078, "O": 0.086, "F": 0.1}, "rms_displacement_along_one_axis_at_0_K_Å": {"Ga": 0.038, "O": 0.054, "F": 0.06}, "rms_displacement_by_axis_at_298_K_Å": {"Ga": {"c": 0.063, "perpendicular to c": 0.085}, "O": {"c": 0.071, "perpendicular to c": 0.093}, "F": {"c": 0.081, "perpendicular to c": 0.109}}}, "structure": {"cell": {"a": 4.886, "c": 5.604}, "sites": [["Ga", "4a", 0.0648, 0.0648, 0], ["O", "4a", 0.3328, 0.3328, 0], ["F", "4a", 0.6895, 0.6895, 0]], "relaxed_in": "r²SCAN", "starting_structure": "a calculated one, made by putting other elements into a structure from the Materials Project or the Crystallography Open Database and relaxing it with the learned potential PET-OMat"}, "ground_state": {"method": "r²SCAN", "program": "dft", "energy_above_hull_meV_per_atom": 14, "magnetic_order": "none"}, "notes_on_the_results": {"notes": ["The zone's boundary is listed only where a wave doubles the cell. The softest mode there has 76% of its kinetic energy on Ga and 14% on F, and moves the atoms mostly perpendicular to c. Ga moves furthest."]}, "run_times": {"this_property": ["r²SCAN single point, 47 runs: from 9 s (12 atoms, 64 k-points) to 23 s (24 atoms, 32 k-points) on 4 vCPUs (AMD EPYC), summing to 14 min.", "r²SCAN single point, 20 runs (48 atoms, 16 k-points): 8 to 15 s each on 16 vCPUs (AMD EPYC), summing to 4.3 min.", "r²SCAN DFPT permittivity and Born charges with their ground state (12 atoms, 64 k-points, further k-points of its own for the field's response): 3 s on one H100 GPU.", "phonopy, phonon spectrum and thermal properties from given force constants (12 atoms): 2 s on 4 vCPUs (AMD EPYC).", "phonopy, phonon density of states from given force constants (12 atoms): 2 s on 4 vCPUs (AMD EPYC).", "phonopy, phonon dispersion from given force constants (12 atoms): 1 s on 4 vCPUs (AMD EPYC).", "Together these used 2.1 vCPU-hours and 3 s of an H100."]}}